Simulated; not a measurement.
{"series": "Ru(acac)2* → Ru(CH3C(O)CHC(CH2)O)(acac)* + H* (acac is acetylacetonate, C5H7O2), on the clean faces of conductors", "what_changes": "the face", "about": "These values are gathered from the members' own records, and the series may have further members that aren't given here. A pair of members is compared in the methods that have both. The methods disagree on it if two put it in opposite orders, each by more than any stated margin, and it's otherwise too close to tell if one is within that margin. Signs are counted likewise. A percentage is null where the mean size is within the margin. Agreement between methods doesn't show that they're right.", "quantities": [{"quantity": "the reaction's energy, in eV", "methods_and_checks": ["Plane-wave PAW DFT. rev-vdW-DF2 made the structures and vibrations, from starts that learned potentials proposed, and r²SCAN+rVV10, optB88-vdW and RPBE are single points on those structures. optB88-vdW is close kin to rev-vdW-DF2, so their agreement shows little, and RPBE has no dispersion, so it binds large fragments too weakly. A star marks what is adsorbed. Each fragment is alone in its cell on a clean face, where a film that grows is crowded and rough. Energies are electronic, with no zero-point energy unless they say so. Against 9 binding energies of H, O and small molecules on Ru, Rh and Ir, derived from measurements, the mean absolute error was 0.33 eV (29% of the mean size) in rev-vdW-DF2, 0.49 (43%) in r²SCAN+rVV10, 0.33 (29%) in optB88-vdW and 0.29 (25%) in RPBE. In rev-vdW-DF2, all of them were too strong. RPBE's error is mostly that of NH₃ and two alkanes, which it binds too weakly or not at all. In rev-vdW-DF2, 7 differences between them of over 0.2 eV (0.61 on average) were 25% off, and 100% had the right sign. So rev-vdW-DF2 missed our pass mark (0.2 eV and 25%, with differences under 50% off and 85% right in sign). Trends between faces are barely tested. No measured case had a halogen, a precursor or a large ligand, or was on Mo or a compound. In all 26 whole reactions that were checked against tabulated enthalpies (of metal halides, carbonyls and RuO₄), all four methods put the way from the gaseous precursor to the film too far uphill, by a mean 1.6 to 1.9 eV a molecule (47% to 57% of the mean size). Their spread doesn't show this error, and how it's shared among the steps is unknown."], "members": [{"member": "Ru(0001)", "rev-vdW-DF2": -0.67, "r²SCAN+rVV10": -0.81, "optB88-vdW": -0.61, "RPBE": -0.55}, {"member": "Ru(10-11)", "rev-vdW-DF2": -0.72, "r²SCAN+rVV10": -0.94, "optB88-vdW": -0.67, "RPBE": -0.39}, {"member": "Ru(10-15)", "rev-vdW-DF2": -0.51, "r²SCAN+rVV10": -0.61, "optB88-vdW": -0.46, "RPBE": -0.34}, {"member": "RuAl(110)", "rev-vdW-DF2": -0.44, "r²SCAN+rVV10": -0.42, "optB88-vdW": -0.51, "RPBE": -1.0}], "agreement": {"margin": 0.05, "all methods but RPBE": {"on_each_member's_sign": {"agree": 4, "disagree": 0}, "on_each_pair's_order": {"agree": 4, "disagree": 0, "too_close_to_tell": 2}}, "all methods": {"on_each_member's_sign": {"agree": 4, "disagree": 0}, "on_each_pair's_order": {"agree": 1, "disagree": 4, "too_close_to_tell": 1}}, "r²SCAN+rVV10 against rev-vdW-DF2": {"on_each_member's_sign": {"agree": 4, "disagree": 0}, "on_each_pair's_order": {"agree": 5, "disagree": 0, "too_close_to_tell": 1}, "mean_difference": -0.11, "mean_absolute_difference_as_percent_of_the_mean_size": 20.5, "mean_absolute_difference_in_changes_between_members_as_percent_of_their_mean_size": 76.0}, "optB88-vdW against rev-vdW-DF2": {"on_each_member's_sign": {"agree": 4, "disagree": 0}, "on_each_pair's_order": {"agree": 4, "disagree": 0, "too_close_to_tell": 2}, "mean_difference": 0.0225, "mean_absolute_difference_as_percent_of_the_mean_size": 9.8, "mean_absolute_difference_in_changes_between_members_as_percent_of_their_mean_size": 39.0}, "RPBE against rev-vdW-DF2": {"on_each_member's_sign": {"agree": 4, "disagree": 0}, "on_each_pair's_order": {"agree": 1, "disagree": 3, "too_close_to_tell": 2}, "mean_difference": 0.015, "mean_absolute_difference_as_percent_of_the_mean_size": 50.4, "mean_absolute_difference_in_changes_between_members_as_percent_of_their_mean_size": 272.0}}}, {"quantity": "the barrier, as the rise from the reactants to the highest of them, the top and the products, in eV", "methods_and_checks": ["Plane-wave PAW DFT. rev-vdW-DF2 made the structures and vibrations, from starts that learned potentials proposed, and r²SCAN+rVV10, optB88-vdW and RPBE are single points on those structures. optB88-vdW is close kin to rev-vdW-DF2, so their agreement shows little, and RPBE has no dispersion, so it binds large fragments too weakly. A star marks what is adsorbed. Each fragment is alone in its cell on a clean face, where a film that grows is crowded and rough. Energies are electronic, with no zero-point energy unless they say so. Against 15 barriers of small molecules on Ru, Rh, Ir and NiAl, derived from measurements (three are those of functionals that match molecular beams, one of them RPBE), the mean absolute error was 0.41 eV (46% of the mean size) in rev-vdW-DF2, 0.50 (55%) in r²SCAN+rVV10, 0.35 (39%) in optB88-vdW and 0.16 (18%) in RPBE. On average rev-vdW-DF2 put the 7 from the gas 0.56 eV (77%) too low, the 5 splittings on the surface 0.29 eV (31%) too low and the 3 recombinations 0.28 eV (22%) too high. In rev-vdW-DF2, 29 differences between them of over 0.2 eV (0.87 on average) were 58% off, and 86% had the right sign. So rev-vdW-DF2 missed our pass mark (0.2 eV and 25%, with differences under 50% off and 85% right in sign). RPBE met it. Trends between faces are barely tested. No measured case had a halogen, a precursor or a large ligand, or was on Mo or a silicide. In all 26 whole reactions that were checked against tabulated enthalpies (of metal halides, carbonyls and RuO₄), all four methods put the way from the gaseous precursor to the film too far uphill, by a mean 1.6 to 1.9 eV a molecule (47% to 57% of the mean size). Their spread doesn't show this error, and how it's shared among the steps is unknown."], "members": [{"member": "Ru(0001)", "rev-vdW-DF2": 0.23, "r²SCAN+rVV10": 0.16, "optB88-vdW": 0.32, "RPBE": 0.34}, {"member": "Ru(10-11)", "rev-vdW-DF2": 0.08, "r²SCAN+rVV10": 0.0, "optB88-vdW": 0.16, "RPBE": 0.41}, {"member": "Ru(10-15)", "rev-vdW-DF2": 0.36, "r²SCAN+rVV10": 0.34, "optB88-vdW": 0.51, "RPBE": 0.61}, {"member": "RuAl(110)", "rev-vdW-DF2": 0.66, "r²SCAN+rVV10": 0.66, "optB88-vdW": 0.58, "RPBE": 0.08}], "agreement": {"margin": 0.05, "all methods but RPBE": {"on_each_member's_sign": {"agree": 3, "disagree": 0, "too_close_to_tell": 1}, "on_each_pair's_order": {"agree": 6, "disagree": 0}}, "all methods": {"on_each_member's_sign": {"agree": 3, "disagree": 0, "too_close_to_tell": 1}, "on_each_pair's_order": {"agree": 2, "disagree": 4}}, "r²SCAN+rVV10 against rev-vdW-DF2": {"on_each_member's_sign": {"agree": 3, "disagree": 0, "too_close_to_tell": 1}, "on_each_pair's_order": {"agree": 6, "disagree": 0}, "mean_difference": -0.0425, "mean_absolute_difference_as_percent_of_the_mean_size": 12.8, "mean_absolute_difference_in_changes_between_members_as_percent_of_their_mean_size": 15.5}, "optB88-vdW against rev-vdW-DF2": {"on_each_member's_sign": {"agree": 4, "disagree": 0}, "on_each_pair's_order": {"agree": 6, "disagree": 0}, "mean_difference": 0.06, "mean_absolute_difference_as_percent_of_the_mean_size": 30.1, "mean_absolute_difference_in_changes_between_members_as_percent_of_their_mean_size": 37.4}, "RPBE against rev-vdW-DF2": {"on_each_member's_sign": {"agree": 4, "disagree": 0}, "on_each_pair's_order": {"agree": 2, "disagree": 4}, "mean_difference": 0.0275, "mean_absolute_difference_as_percent_of_the_mean_size": 95.5, "mean_absolute_difference_in_changes_between_members_as_percent_of_their_mean_size": 153.5}}}]}